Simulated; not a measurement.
{"property": "formation energy and charge levels of a defect in a 2D semiconductor or insulator", "host": "monolayer SnSe₂ (1T)", "formula": "SnSe2", "defect": "Ga on a site of Sn", "symbol": "Ga_Sn", "series": ["Atoms on a site of Sn, in monolayer SnSe₂, with what is put in changing", "Monolayers with Ga on the site of a cation, with the host changing"], "method": "Plane-wave PAW DFT in our DFT code, on a free-standing monolayer that repeats only in its plane, with no symmetry and no vibrations. r²SCAN+rVV10 made 78 rough relaxations in a cell of 36 sites at one k-point, from different sites, remade bonds, random moves and net spins, and from the lowest neutral shapes among 120 relaxations in the learned potential PET-MAD and in another. r²SCAN+rVV10 relaxed the lowest few at each charge in the main cell of 108 sites at Γ, and HSE06, which has no dispersion here, relaxed the lowest few of those, and each charge's shape at the next. r²SCAN+rVV10 also tried HSE06's lowest. rev-vdW-DF2 relaxed only r²SCAN+rVV10's lowest, or failing that HSE06's. Each of these three functionals has its own lattice, which is held. Forces were brought under 0.025 eV/Å. The charges from −2 to +2 were tried. The screened hybrid is a single point on HSE06's structure. It is r²SCAN with a share of exact exchange that follows the sheet's calculated screening, from 10% at short range to 100% at long range. Spin–orbit coupling is only in the values that name it, which are single points with any moment along the normal. Each listed charge's lowest state in the main cell was tested by our DFT code's search for lower electronic states. A charged cell is corrected to a lone defect by our own form of the dielectric-slab correction (after Komsa and others, Phys. Rev. X 4, 031044), with r²SCAN+rVV10's static polarisabilities and the far atoms' potentials.", "lab_check_and_known_error": "This kind missed its lab check for levels, sites and ionisation energies, and passed it for the type of doping. The levels were measured by tunnelling in Mo and W dichalcogenides on substrates, while these sheets are free, and are themselves uncertain by 0.1 to 0.35 eV. With spin–orbit shifts added, HSE06's one-electron levels missed 21 measured depths by 0.30 eV on average (14% of the gap, against a mark of 10%), mostly by being shallower, and ordered 87% of clearly different pairs rightly. Its charge transition levels missed 12 by 0.29 eV (15%), the screened hybrid's by 0.27 (14%), and both ordered only 55% rightly. HSE06 had the measured type of doping in 24 of 26 cases, and the site, shape or spin in 10 of 14, some of them measured on thicker crystals, and two hosts' ionisation energies missed by 3% on average. Before doubtful measurements were set aside those were 25 of 29, 10 of 15 and, for three hosts, 6%. No formation energy was checked against a measurement. In r²SCAN+rVV10, and mostly in Mo and W dichalcogenides, a cell about twice as large moved formation energies and levels by 0.02 eV on average (under 1% of the mean energy or gap), though a shallow carrier's can move by 0.2. In that functional VASP repeated 49 formation energies to 0.02 eV on average (0.7% of their mean size), and 99 levels to under 0.01 eV (0.3% of the gap). In 59 cases from across this kind, a search with three times the starts found an HSE06 state that was over 0.1 eV lower (4% of a typical gap) at 10 of 195 charges, by up to 0.85 eV, though at none in a Mo or W dichalcogenide.", "definitions": "A defect counts as named while its guests stay near their sites and no other atom leaves its own by most of a bond. Other defects of the same atoms, such as swaps, weren't searched in full. Charge transition levels are thermodynamic, between the lowest shapes and spins found at each charge, and include the weakly screened energy of charging a sheet in vacuum. Of the band gaps, only the screened hybrid's and G₀W₀'s have that energy too, so a level just beyond another method's edge (a negative depth) can be inside a free sheet's gap. The screened hybrid's depths can be a few tenths of an eV too large, as its gap is mostly wider than G₀W₀'s and lacks spin–orbit coupling. A substrate or a dielectric would narrow the gap, and make donors and acceptors shallower. A carrier spreads over the cell if its mean weight on the outer half of the atoms is over 60% of that on all. A charge that is only such a carrier isn't counted, and a method that doesn't hold a charge has no value for its levels. A defect that is positive at mid-gap acts as a donor, and one that is negative as an acceptor, while a neutral one may still be a deep trap. There two charges are given where a level lies within 0.1 eV, and a neutral defect's spread carrier counts as given up. The screening length is 2π times the in-plane polarisability. One-electron levels are Kohn–Sham eigenvalues above that method's valence band, aligned by the far atoms with no charge correction. They're among the ten bands on either side of the last filled one, less those that spread over the cell. Without spin or spin–orbit coupling each holds two electrons. HSE06's solid reservoirs have r²SCAN+rVV10's cells, which are scaled to its own minimum unless they hold layers, chains or molecules. In a limit that is rich in one of the host's elements, the monolayer sets the other's, and no further compound is considered. A method in which the monolayer is unstable against its elements has no such limits. Heights count from the bent sheet, and nearest atoms are in Å from the defect's middle, with z along the normal. Moments are Hirshfeld's. A small v is a vacancy.", "notes": ["Ga_Sn(+1) is counted, in r²SCAN+rVV10 and the runs that start from it, with another shape. There: One Se lies 1.44 Å from the sheet's middle plane, bridging two atoms, with 1 Se at 2.35 Å and 1 Ga at 2.44 Å. One Ga lies 0.88 Å along the normal and 0.18 Å sideways from a site of Sn, with 4 Se at 2.40 (×2) and 2.44 (×2) Å. From it, that site's other neighbours are 2 Se at 3.45 and 3.70 Å. A site of Se is empty, and around it Sn–Sn is 4.23 Å, against 3.82 Å in the perfect sheet. Those two sites are 2.71 Å apart.", "Ga_Sn(0) is counted, in r²SCAN+rVV10 and the runs that start from it, with another shape. There: One Ga lies on a site of Sn, with 6 Se at 2.63 (×5) and 2.65 Å.", "At the charge +1 the atoms ended as another defect than HSE06's, or didn't settle, in rev-vdW-DF2, so those values are left out.", "At the charge -2, r²SCAN+rVV10 didn't hold a further electron at the defect.", "The charge +3 wasn't tried, and may be stable too.", "In HSE06 the charge +2 is stable over less than 0.15 eV, which is within the method's error."], "host_values": {"lattice_constants_Å": {"HSE06": [3.823], "r²SCAN+rVV10": [3.815], "rev-vdW-DF2": [3.848]}, "bonds_in_HSE06_Å": {"Sn–Se": [2.7]}, "band_gap_eV": {"HSE06": 1.52, "screened hybrid": 2.36, "r²SCAN+rVV10": 1.1, "rev-vdW-DF2": 0.71, "r²SCAN+rVV10 with spin–orbit coupling": 1.08, "G₀W₀ from r²SCAN, on HSE06's structure": 2.19}, "valence_band_from_the_vacuum_eV": {"HSE06": -6.58, "screened hybrid": -7.05, "r²SCAN+rVV10": -6.34, "rev-vdW-DF2": -6.17, "r²SCAN+rVV10 with spin–orbit coupling": -6.29}, "static_screening_length_in_r²SCAN+rVV10_Å": 57.8, "carriers_trapped_by_the_perfect_sheet": {"about": "In the same cells and methods, the sheet with no defect was searched for a pair of holes or of electrons that traps itself, from joined atoms and broken bonds, and in HSE06 for a single carrier, from a few distortions. A positive depth means that they are lower trapped than in the band, and a negative one that the state is metastable. No barrier to trapping was calculated, and none of this was checked against a measurement.", "states": [{"carriers": "two holes", "structure_in_HSE06": "Of the host's atoms, these have drawn together: Se–Se from 3.82 to 2.39 Å. Of the host's atoms, these have drawn apart: Se–Sn from 2.70 to 3.85 Å (×2). The sheet bends by 0.2 Å across the cell.", "transition": "(+2/0)", "above_the_valence_band_eV": {"HSE06": -0.08, "screened hybrid": 0.24, "r²SCAN+rVV10": -0.44}}]}, "formation_energy_eV_per_formula_unit": {"HSE06": -1.22, "r²SCAN+rVV10": -1.11, "rev-vdW-DF2": -0.81}}, "formation_energy_when_neutral_eV": {"caution": "Some of these results are doubtful; see the notes after them.", "from solid Ga (Cmce) and α-Sn": {"HSE06": 0.85, "r²SCAN+rVV10": 0.88, "rev-vdW-DF2": 0.7}, "on the two limits": "They are lower bounds, since a guest's own compounds with the host's elements may form first, which can raise them by several eV.", "Sn-rich, with Ga from solid Ga (Cmce)": {"HSE06": 0.85, "r²SCAN+rVV10": 0.88, "rev-vdW-DF2": 0.7}, "Se-rich, with Ga from solid Ga (Cmce)": {"HSE06": -0.37, "r²SCAN+rVV10": -0.24, "rev-vdW-DF2": -0.11}, "notes_on_the_results": {"caution": ["In rev-vdW-DF2 a carrier spreads over the cell, unlike in HSE06. At the charge 0, r²SCAN+rVV10 has another shape or spin than HSE06, and rev-vdW-DF2 starts from that."]}}, "charge_with_the_Fermi_level_at_mid_gap": {"HSE06": "+1 or -1", "screened hybrid": "+1 or -1", "r²SCAN+rVV10": "+1 or -1"}, "charges_stable_within_the_gap": {"HSE06": [2, 1, -1], "screened hybrid": [2, 1, -1]}, "charge_transition_levels": [{"transition": "(+2/+1)", "caution": "Some of these results are doubtful; see the notes after them.", "from_the_vacuum_eV": {"HSE06": -6.47, "screened hybrid": -6.51, "r²SCAN+rVV10": -6.47, "r²SCAN+rVV10 with spin–orbit coupling": -6.47}, "above_the_valence_band_eV": {"HSE06": 0.11, "screened hybrid": 0.54, "r²SCAN+rVV10": -0.13, "r²SCAN+rVV10 with spin–orbit coupling": -0.17}, "below_the_conduction_band_eV": {"HSE06": 1.41, "screened hybrid": 1.83, "r²SCAN+rVV10": 1.24, "r²SCAN+rVV10 with spin–orbit coupling": 1.25}, "notes_on_the_results": {"caution": ["In HSE06 the perfect sheet's own level for trapped holes is deeper than this one or within 0.2 eV of it, so in this step the defect holds them little better, if at all. At the charge +1, r²SCAN+rVV10 has another shape or spin than HSE06, and rev-vdW-DF2 starts from that."]}}, {"transition": "(+1/0)", "caution": "Some of these results are doubtful; see the notes after them.", "from_the_vacuum_eV": {"HSE06": -5.51, "screened hybrid": -5.71, "r²SCAN+rVV10": -5.82, "r²SCAN+rVV10 with spin–orbit coupling": -5.84}, "above_the_valence_band_eV": {"HSE06": 1.07, "screened hybrid": 1.33, "r²SCAN+rVV10": 0.52, "r²SCAN+rVV10 with spin–orbit coupling": 0.46}, "below_the_conduction_band_eV": {"HSE06": 0.45, "screened hybrid": 1.03, "r²SCAN+rVV10": 0.58, "r²SCAN+rVV10 with spin–orbit coupling": 0.62}, "notes_on_the_results": {"caution": ["At the charge +1, r²SCAN+rVV10 has another shape or spin than HSE06, and rev-vdW-DF2 starts from that. At the charge 0, r²SCAN+rVV10 has another shape or spin than HSE06, and rev-vdW-DF2 starts from that. In HSE06 the charge 0 is never the lowest (negative U)."]}}, {"transition": "(0/-1)", "caution": "Some of these results are doubtful; see the notes after them.", "from_the_vacuum_eV": {"HSE06": -6.03, "screened hybrid": -6.1, "r²SCAN+rVV10": -5.95, "rev-vdW-DF2": -5.81, "r²SCAN+rVV10 with spin–orbit coupling": -5.92}, "above_the_valence_band_eV": {"HSE06": 0.55, "screened hybrid": 0.95, "r²SCAN+rVV10": 0.39, "rev-vdW-DF2": 0.36, "r²SCAN+rVV10 with spin–orbit coupling": 0.37}, "below_the_conduction_band_eV": {"HSE06": 0.98, "screened hybrid": 1.41, "r²SCAN+rVV10": 0.72, "rev-vdW-DF2": 0.35, "r²SCAN+rVV10 with spin–orbit coupling": 0.7}, "notes_on_the_results": {"caution": ["In rev-vdW-DF2 a carrier spreads over the cell, unlike in HSE06. At the charge 0, r²SCAN+rVV10 has another shape or spin than HSE06, and rev-vdW-DF2 starts from that. In HSE06 the charge 0 is never the lowest (negative U)."]}}, {"transition": "(+1/-1)", "caution": "Some of these results are doubtful; see the notes after them.", "from_the_vacuum_eV": {"HSE06": -5.77, "screened hybrid": -5.9, "r²SCAN+rVV10": -5.88, "r²SCAN+rVV10 with spin–orbit coupling": -5.88}, "above_the_valence_band_eV": {"HSE06": 0.81, "screened hybrid": 1.14, "r²SCAN+rVV10": 0.45, "r²SCAN+rVV10 with spin–orbit coupling": 0.42}, "below_the_conduction_band_eV": {"HSE06": 0.71, "screened hybrid": 1.22, "r²SCAN+rVV10": 0.65, "r²SCAN+rVV10 with spin–orbit coupling": 0.66}, "notes_on_the_results": {"caution": ["At the charge +1, r²SCAN+rVV10 has another shape or spin than HSE06, and rev-vdW-DF2 starts from that."]}}], "agreement_of_the_methods": "HSE06, r²SCAN+rVV10 and rev-vdW-DF2 agree on the sign of the formation energy from the elements, and span 0.18 eV, or 20% of the largest. HSE06, screened hybrid and r²SCAN+rVV10 agree on its charge at mid-gap, though a level lies close to there. From the vacuum, the 3 functionals' (+2/+1) levels span 0.04 eV, or 3% of HSE06's gap. From the vacuum, the 3 functionals' (+1/0) levels span 0.31 eV, or 20% of HSE06's gap. From the vacuum, the 4 functionals' (0/-1) levels span 0.29 eV, or 19% of HSE06's gap. From the vacuum, the 3 functionals' (+1/-1) levels span 0.13 eV, or 9% of HSE06's gap.", "states": [{"charge": 2, "method": "HSE06", "net_spin_μB": 1, "structure": "One Se lies 1.71 Å along the normal and 0.23 Å sideways from a site of Sn, with 2 Se at 2.34 and 2.79 Å and 1 Ga at 2.43 Å. From it, that site's other neighbours are 3 Se at 3.94, 3.96 and 4.05 Å. One Ga lies 0.72 Å along the normal and 0.05 Å sideways from a site of Sn, with 4 Se at 2.40 (×2), 2.41 and 2.43 Å. A site of Se is empty, and around it Sn–Sn is 4.31 Å, against 3.82 Å in the perfect sheet. Those two sites are 2.70 Å apart. The sheet bends by 0.1 Å across the cell.", "largest_moments_μB": ["Se 0.42", "Se 0.27", "Se 0.05"], "Bader_charges_e": ["Se -0.20", "Ga +1.11"], "one_electron_levels_in_the_gap_eV": {"HSE06": ["0.34: up, filled, 90% on Se, 9% on Sn", "1.28: down, empty, 76% on Se, 23% on Sn"], "r²SCAN+rVV10 with spin–orbit coupling": ["0.32: filled", "0.81: empty"]}, "charge_correction_eV": 2.22, "nearest_atoms": ["Se 0.68 0.23 1.71", "Ga 0.62 0.41 -0.72", "Se 2.74 -0.87 1.78", "Se 2.55 1.58 -1.51", "Se -1.29 1.60 -1.56", "Se 0.67 -1.80 -1.66", "Se 0.58 3.02 1.80", "Sn -3.42 0.61 -0.27", "Sn -1.27 -3.12 -0.32", "Se -5.02 -0.61 1.45", "Se -3.11 -3.90 1.43", "Se -3.21 2.58 1.50", "Se 0.55 -3.92 1.43", "Se -3.10 -1.68 -1.59", "Sn 2.52 3.82 0.10", "Sn 4.49 0.47 0.02", "Sn -1.29 3.85 0.06", "Sn 2.58 -2.94 -0.06"]}, {"charge": 1, "method": "HSE06", "net_spin_μB": 0, "structure": "One Se lies 0.22 Å beyond the sheet's outer plane of atoms, bridging two atoms, with 1 Se at 2.31 Å and 1 Ga at 2.40 Å. One Ga lies 0.56 Å along the normal and 0.13 Å sideways from a site of Sn, with 4 Se at 2.40 (×3) and 2.45 Å. From it, that site's other neighbours are 2 Se at 3.42 and 3.65 Å. A site of Se is empty, and around it Sn–Sn is 4.33 Å, against 3.82 Å in the perfect sheet. Those two sites are 2.70 Å apart. The sheet bends by 0.2 Å across the cell.", "Bader_charges_e": ["Se -0.31", "Ga +1.11"], "one_electron_levels_in_the_gap_eV": {"HSE06": ["0.46: filled, 90% on Se, 9% on Sn"], "r²SCAN+rVV10 with spin–orbit coupling": ["0.26 (×2): filled"]}, "charge_correction_eV": 0.56, "nearest_atoms": ["Se 0.58 -0.09 1.81", "Ga 0.64 0.54 -0.51", "Se 2.77 -0.83 1.80", "Se 2.54 1.74 -1.35", "Se -1.20 1.77 -1.44", "Se 0.75 -1.62 -1.67", "Sn -3.33 0.83 -0.21", "Sn -1.15 -2.91 -0.32", "Se 0.63 3.30 1.86", "Se -3.00 -3.70 1.43", "Se -4.94 -0.42 1.49", "Se -3.03 -1.48 -1.56", "Se 0.64 -3.82 1.40", "Se -3.17 2.80 1.58", "Sn 4.51 0.66 0.11", "Sn 2.52 4.02 0.25", "Sn -1.17 4.07 0.19", "Sn 2.67 -2.78 -0.09"], "next_states_found": [{"higher_by_eV": {"HSE06": 0.47}, "net_spin_μB": 2, "structure": "One Se lies 1.66 Å along the normal and 0.24 Å sideways from a site of Sn, with 2 Se at 2.34 and 2.80 Å and 1 Ga at 2.44 Å. From it, that site's other neighbours are 3 Se at 3.92, 3.95 and 4.04 Å. One Ga lies 0.77 Å along the normal and 0.09 Å sideways from a site of Sn, with 4 Se at 2.38, 2.41 (×2) and 2.44 Å. A site of Se is empty, and around it Sn–Sn is 4.17 Å, against 3.82 Å in the perfect sheet. Those two sites are 2.71 Å apart."}]}, {"charge": 0, "method": "HSE06", "net_spin_μB": 1, "structure": "One Ga lies 0.30 Å along the normal and 0.26 Å sideways from a site of Sn, with 5 Se at 2.46, 2.57 (×2) and 2.60 (×2) Å. From it, that site's other neighbours are 1 Se at 3.45 Å.", "largest_moments_μB": ["Se 0.65", "Se 0.06", "Se 0.06"], "Bader_charges_e": ["Ga +1.15"], "one_electron_levels_in_the_gap_eV": {"HSE06": ["0.75: down, empty, 91% on Se, 7% on Sn"], "r²SCAN+rVV10 with spin–orbit coupling": ["0.11: empty"]}, "nearest_atoms": ["Ga 0.00 0.00 0.33", "Se 1.76 -1.01 1.71", "Se -0.22 -1.92 -1.41", "Se 1.55 1.15 -1.42", "Se -0.29 2.25 1.54", "Se -2.10 -0.88 1.54", "Se -2.39 1.38 -1.73", "Sn 1.68 -3.16 0.06", "Sn 3.58 0.13 0.06", "Sn 1.65 3.39 0.03", "Sn -2.11 -3.13 0.03", "Sn -4.04 0.13 0.02", "Sn -2.13 3.43 0.02"], "next_states_found": [{"higher_by_eV": {"HSE06": 0.02}, "net_spin_μB": 1, "structure": "One Ga lies 0.64 Å along the normal and 0.29 Å sideways from a site of Sn, with 4 Se at 2.44 (×2) and 2.48 (×2) Å. From it, that site's other neighbours are 2 Se at 3.38 and 3.65 Å. The sheet bends by 0.2 Å across the cell."}, {"higher_by_eV": {"HSE06": 0.08}, "net_spin_μB": 1, "structure": "One Se lies 0.08 Å beyond the sheet's outer plane of atoms, bridging two atoms, with 1 Se at 2.32 Å and 1 Ga at 2.42 Å. One Ga lies 0.71 Å along the normal and 0.17 Å sideways from a site of Sn, with 4 Se at 2.42 Å. From it, that site's other neighbours are 2 Se at 3.44 and 3.73 Å. A site of Se is empty, and around it Sn–Sn is 4.18 Å, against 3.82 Å in the perfect sheet. Those two sites are 2.71 Å apart."}]}, {"charge": -1, "method": "HSE06", "net_spin_μB": 0, "structure": "One Ga lies on a site of Sn, with 6 Se at 2.64 Å.", "Bader_charges_e": ["Ga +1.20"], "one_electron_levels_in_the_gap_eV": {"HSE06": ["0.11 (×2): filled, 92% on Se, 6% on Sn"], "r²SCAN+rVV10 with spin–orbit coupling": ["0.09 (×2): filled", "0.13 (×2): filled"]}, "charge_correction_eV": 0.56, "nearest_atoms": ["Ga 0.00 0.00 0.01", "Se 0.00 -2.14 -1.53", "Se 1.85 1.07 -1.53", "Se -1.85 1.07 -1.53", "Se 0.00 2.14 1.54", "Se -1.86 -1.07 1.54", "Se 1.86 -1.07 1.54", "Sn -1.88 3.25 0.00", "Sn 1.88 3.25 0.01", "Sn -1.88 -3.25 0.01", "Sn -3.75 0.00 0.00", "Sn 1.88 -3.25 0.01", "Sn 3.75 0.00 0.01"]}], "lowest_neutral_shapes_of_the_search": [{"method": "r²SCAN+rVV10, roughly, in the small cell", "above_the_lowest_eV": 0.0, "net_spin_μB": 1, "structure": "One Ga lies 0.28 Å along the normal and 0.25 Å sideways from a site of Sn, with 5 Se at 2.46, 2.57 (×2) and 2.61 (×2) Å. From it, that site's other neighbours are 1 Se at 3.38 Å."}, {"method": "r²SCAN+rVV10, roughly, in the small cell", "above_the_lowest_eV": 0.0, "net_spin_μB": 1, "structure": "One Ga lies 0.07 Å along the normal from a site of Sn, with 6 Se at 2.60 (×2), 2.62, 2.64, 2.66 and 2.68 Å."}, {"method": "r²SCAN+rVV10, roughly, in the small cell", "above_the_lowest_eV": 0.07, "net_spin_μB": 1, "structure": "One Ga lies 0.65 Å along the normal and 0.28 Å sideways from a site of Sn, with 4 Se at 2.45 (×2), 2.46 and 2.49 Å. From it, that site's other neighbours are 2 Se at 3.35 and 3.45 Å."}], "run_times": ["r²SCAN+rVV10 single point in our DFT code (36 atoms): 18 s on 4 vCPUs (AMD EPYC).", "r²SCAN+rVV10 rough relaxations of the search, up to eight in turn, in our DFT code, 16 runs (36 atoms): 75 to 1,148 s each on 4 vCPUs (AMD EPYC, Intel Xeon).", "relaxations with a learned potential, and not DFT (36 atoms): 12 s on one shared H100.", "relaxations with the learned potential PET-MAD, and not DFT (36 atoms): 115 s on 16 vCPUs (AMD EPYC).", "r²SCAN+rVV10 single point in our DFT code, 6 runs (108 atoms): 45 to 139 s each on 16 vCPUs (AMD EPYC, Intel Xeon).", "r²SCAN+rVV10 relaxation in our DFT code, 13 runs (108 atoms): 61 to 753 s each on 16 vCPUs (AMD EPYC, AMD EPYC 9755, Intel Xeon).", "HSE06 single point in our DFT code (108 atoms): 14 s on one H200.", "HSE06 relaxation in our DFT code, 8 runs (108 atoms): 15 to 35 s each on one H200.", "HSE06 relaxation in our DFT code, 6 runs (108 atoms): 325 to 3,186 s each on 16 vCPUs (AMD EPYC, Intel Xeon).", "HSE06 search for a lower electronic state in our DFT code, 4 runs (108 atoms): 32 to 39 s each on one H200.", "r²SCAN+rVV10 search for a lower electronic state in our DFT code, 6 runs (108 atoms): 135 to 385 s each on 16 vCPUs (AMD EPYC, Intel Xeon).", "screened hybrid single point in our DFT code (108 atoms): 36 s on one H200.", "screened hybrid single point with a search for a lower electronic state in our DFT code, 4 runs (108 atoms): 47 to 114 s each on one H200.", "rev-vdW-DF2 single point in our DFT code (108 atoms): 47 s on 16 vCPUs (AMD EPYC).", "rev-vdW-DF2 relaxation with a search for a lower electronic state in our DFT code, 4 runs (108 atoms): 41 to 760 s each on 16 vCPUs (AMD EPYC, Intel Xeon).", "r²SCAN+rVV10 spin–orbit single point in our DFT code (108 atoms): 14 s on one H200.", "r²SCAN+rVV10 spin–orbit single point with a search for a lower electronic state in our DFT code, 3 runs (108 atoms): 13 to 32 s each on one H200.", "r²SCAN+rVV10 spin–orbit single point with a search for a lower electronic state in our DFT code (108 atoms): 170 s on 32 vCPUs (AMD EPYC).", "HSE06 search for a lower electronic state in our DFT code (108 atoms): 1,234 s on 32 vCPUs (Intel Xeon)."]}